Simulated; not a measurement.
{"material": "amorphous Al₀.₉Si₀.₁O₁.₅₅ on monolayer MoS₂", "family": "amorphous insulators on monolayer channels", "design": {"channel": "MoS2", "host": "Al", "guest": "Si", "share": 0.1, "nitrogen": 0}, "what": "one periodic stack of amorphous Al₀.₉Si₀.₁O₁.₅₅ and monolayer MoS₂, with two interfaces", "formula": "Al48Mo12H8O86S24Si5", "method": "A stack is periodic, with one perfect trigonal prismatic sheet of 12 formula units between the two faces of a film of the insulator. The film was melted and quenched alone by the learned potential PET-MAD, with every mass set to 25 u, and four hydrogens on each face, which extra anions balance (two H₂O in an oxide). Restraints kept it within 21 Å, the anions apart, and each hydrogen on an anion near its face. That potential, with D3's dispersion, laid the sheet on the film and set the stack's height. Then r²SCAN+rVV10 relaxed its atoms for up to about eight steps at Γ, and r²SCAN at one other k-point lined up the sheet and the film's middle by the potentials at their atoms. The insulator's edges are medians over 6 cells of the glass alone, which PET-MAD quenched and r²SCAN relaxed. They are from PBE0 with 1/ε∞ of exact exchange, in one snapshot of PET-MAD's zero-point and 300 K vibrations. The sheet is cut from the 2H crystal, as r²SCAN+rVV10 relaxes that. Its edges are the free sheet's in HSE06, each moved as spin–orbit coupling moves r²SCAN's. The code is our DFT code, but for the crystal, the spin–orbit shifts and the glass's ε∞, which are VASP's.", "check_against_measurements": {"summary": "This method failed its check, against 20 barriers for holes by photoemission on MoS₂ and WS₂ of one or more layers. A change of insulator was 1.31 eV off (root mean square), where 0.5 was allowed and predicting no change gives 1.28. The values were 1.0 eV off, and the worst, one each of TiO₂ and ZnO, 2.5 eV. Three changes of channel on silica were 0.95 eV off, against 0.57. Six conduction edges by internal photoemission were from 0.4 eV too low to 1.4 eV too high. These figures are from before hydrogen was tethered to the anions in the melt. The channel's gap, which the barrier for electrons subtracts, is unchecked, as are the density, the permittivity and the bonds.", "properties": {}}, "caveats": ["The barriers rest on the dipoles of the film's faces, which the potential and the assumed amount of hydrogen set, and the standard errors leave that out. The potential feels no long-range field, and nothing keeps a film unpolarised. So a stack's barriers are for the film's middle, between faces whose own can differ by 2 eV. An insulator that is grown on a sheet may meet it quite differently, and its screening of the sheet's gap isn't included.", "A stack has a gap if r²SCAN gives it over 0.3 eV at its one k-point. The others are averaged in, and the mean is unsound if they are the majority.", "By our own rule, a cell is partly crystallised if its cations' strongest Bragg peak is over half a perfect crystal's. Glassy ones have 0.15 to 0.4 of it, and some lie between.", "The hybrid's gaps of these glasses can miss those of real films by about 2 eV either way. Silica's is 9.9 eV against a measured 8.9 (Afanas'ev and Stesmans, 2000).", "The quick quench leaves defects in some films, such as molecules of water, or silicon with under four anions."], "against_photoemission": "This very pair wasn't compared. In the check's Al₂O₃ on monolayer MoS₂, the insulator's conduction edge over the channel's valence edge is 0.31 eV above one group's measured value, and the barrier for holes is 0.61 eV below one group's measured value. In the check's Al₂O₃ on multilayer MoS₂, the barrier for holes is within 0.1 eV of the median of 2 series of measurements (whose values span 0.0 eV). This design may miss by another amount.", "this_stack": {"electron_barrier_ev": 1.332, "hole_barrier_ev": 4.085, "r2scan_gap_at_one_k_point_ev": 2.098}, "mean_of_all_stacks": {"electron_barrier_ev": 2.231, "hole_barrier_ev": 3.182, "percent_with_a_gap": 93.75}, "partly_crystallised": false, "strongest_bragg_peak_of_the_cations": 0.271, "closest_pair_across_without_hydrogen": {"atoms": "S–O", "angstrom": 2.74}, "hydrogens_on_no_anion": 0, "oxygens_with_two_or_more_hydrogens": 0, "silicons_with_under_four_anions": 0, "quench_ps": 13.8, "structure_from_learned_potential": {"lattice_angstrom": [[11.0, 0.0, 0.0], [-5.5, 9.526, 0.0], [0.0, 0.0, 25.466]], "sites_fractional": [["Mo", 0.161, 0.6747, 0.0612], ["S", 0.8281, 0.3418, 0.9982], ["S", 0.8294, 0.3409, 0.12], ["Mo", 0.3275, 0.0082, 0.0613], ["S", 0.9954, 0.6767, 0.0005], ["S", 0.9923, 0.6737, 0.1221], ["Mo", 0.1602, 0.1753, 0.0609], ["S", 0.8289, 0.8421, 0.9991], ["S", 0.8254, 0.8441, 0.1204], ["Mo", 0.3266, 0.5079, 0.0604], ["S", 0.9958, 0.175, 0.9986], ["S", 0.9926, 0.175, 0.1209], ["Mo", 0.4936, 0.841, 0.0606], ["S", 0.1615, 0.51, 0.9991], ["S", 0.1595, 0.5064, 0.1215], ["Mo", 0.4928, 0.3403, 0.0595], ["S", 0.1604, 0.0086, 0.0012], ["S", 0.1606, 0.0095, 0.1226], ["Mo", 0.6597, 0.6755, 0.0596], ["S", 0.3256, 0.3409, 0.9993], ["S", 0.3282, 0.3422, 0.1215], ["Mo", 0.8275, 0.0094, 0.0592], ["S", 0.492, 0.6748, 0.9991], ["S", 0.4941, 0.6743, 0.1215], ["Mo", 0.6616, 0.1748, 0.0597], ["S", 0.3269, 0.8416, 0.0003], ["S", 0.3282, 0.8417, 0.1224], ["Mo", 0.8276, 0.5073, 0.06], ["S", 0.4926, 0.1728, 0.9992], ["S", 0.4965, 0.177, 0.1215], ["Mo", 0.9937, 0.8422, 0.0615], ["S", 0.6605, 0.5078, 0.9986], ["S", 0.659, 0.5081, 0.1194], ["Mo", 0.9948, 0.3411, 0.0593], ["S", 0.6589, 0.0069, 0.9987], ["S", 0.6616, 0.0087, 0.1209], ["Al", 0.794, 0.6466, 0.3696], ["Al", 0.0986, 0.7092, 0.6085], ["O", 0.4921, 0.91, 0.2939], ["O", 0.4961, 0.2814, 0.3596], ["O", 0.8864, 0.407, 0.3037], ["O", 0.6841, 0.6477, 0.6227], ["O", 0.7397, 0.1451, 0.3374], ["Al", 0.0954, 0.4542, 0.5588], ["O", 0.9116, 0.584, 0.6118], ["O", 0.3258, 0.7785, 0.3758], ["Al", 0.7223, 0.5301, 0.244], ["O", 0.6331, 0.378, 0.5813], ["O", 0.0132, 0.2571, 0.2951], ["O", 0.236, 0.0582, 0.7013], ["O", 0.1209, 0.5555, 0.4972], ["Si", 0.8678, 0.2545, 0.2928], ["O", 0.9092, 0.8259, 0.3915], ["O", 0.249, 0.6166, 0.806], ["O", 0.5324, 0.4344, 0.2712], ["Al", 0.2983, 0.7958, 0.7914], ["Al", 0.6933, 0.8229, 0.6369], ["O", 0.1187, 0.1096, 0.6058], ["O", 0.5423, 0.6634, 0.7629], ["Al", 0.2083, 0.7427, 0.4957], ["Al", 0.4451, 0.7888, 0.4221], ["O", 0.6039, 0.0846, 0.4386], ["O", 0.05, 0.1127, 0.7106], ["O", 0.6098, 0.323, 0.4746], ["O", 0.419, 0.3057, 0.6445], ["O", 0.7773, 0.6418, 0.3026], ["O", 0.1437, 0.8368, 0.4576], ["O", 0.2764, 0.4084, 0.3536], ["Al", 0.7957, 0.3949, 0.6107], ["O", 0.29, 0.4388, 0.2515], ["Si", 0.4612, 0.2719, 0.2977], ["Al", 0.8689, 0.7073, 0.6454], ["O", 0.3993, 0.9825, 0.8075], ["O", 0.3744, 0.6089, 0.4262], ["Al", 0.7186, 0.0586, 0.3978], ["O", 0.0696, 0.8164, 0.652], ["O", 0.5202, 0.1216, 0.7019], ["Al", 0.2581, 0.3047, 0.4919], ["O", 0.0107, 0.8228, 0.8871], ["O", 0.3937, 0.2636, 0.7543], ["O", 0.9473, 0.6268, 0.3778], ["O", 0.5982, 0.7301, 0.2547], ["O", 0.6897, 0.849, 0.7076], ["O", 0.6056, 0.8758, 0.3874], ["O", 0.8777, 0.8306, 0.7934], ["Al", 0.7921, 0.788, 0.2603], ["Al", 0.8863, 0.3101, 0.7765], ["O", 0.5156, 0.1766, 0.2715], ["Si", 0.5056, 0.747, 0.7151], ["O", 0.3725, 0.3055, 0.5442], ["O", 0.7427, 0.4082, 0.2119], ["O", 0.402, 0.4444, 0.8224], ["Si", 0.4847, 0.3646, 0.8061], ["O", 0.1778, 0.8135, 0.5524], ["Al", 0.4304, 0.5064, 0.3945], ["Al", 0.1593, 0.0028, 0.2956], ["O", 0.7812, 0.9013, 0.3129], ["Al", 0.7816, 0.5031, 0.7421], ["Al", 0.5437, 0.4703, 0.6115], ["Al", 0.5876, 0.8197, 0.3155], ["O", 0.1697, 0.3596, 0.6531], ["Al", 0.4957, 0.0135, 0.4978], ["O", 0.3986, 0.833, 0.4841], ["O", 0.3365, 0.5966, 0.7126], ["O", 0.7125, 0.1678, 0.763], ["O", 0.1503, 0.1093, 0.4819], ["O", 0.8067, 0.6583, 0.7126], ["Si", 0.0851, 0.2772, 0.7055], ["O", 0.7514, 0.3935, 0.6862], ["Al", 0.6071, 0.0903, 0.2816], ["Al", 0.2721, 0.5884, 0.3567], ["O", 0.4564, 0.8528, 0.7457], ["O", 0.4574, 0.6363, 0.3326], ["Al", 0.0633, 0.808, 0.3965], ["Al", 0.7957, 0.1455, 0.5723], ["O", 0.9099, 0.4821, 0.7775], ["Al", 0.0613, 0.5679, 0.8245], ["O", 0.9461, 0.2891, 0.7154], ["Al", 0.3202, 0.5753, 0.6425], ["Al", 0.4089, 0.1924, 0.6932], ["Al", 0.1732, 0.2674, 0.3116], ["O", 0.0291, 0.5783, 0.8893], ["O", 0.2897, 0.1966, 0.2863], ["O", 0.1168, 0.3069, 0.4526], ["O", 0.3865, 0.0761, 0.5185], ["O", 0.6425, 0.459, 0.7843], ["O", 0.4672, 0.2476, 0.8482], ["Al", 0.9985, 0.1298, 0.4696], ["Al", 0.1439, 0.9523, 0.5126], ["O", 0.1921, 0.3323, 0.7569], ["Al", 0.0533, 0.4222, 0.4453], ["Al", 0.7175, 0.2465, 0.4742], ["O", 0.7843, 0.6821, 0.2077], ["Al", 0.0824, 0.9915, 0.6609], ["O", 0.9731, 0.8897, 0.5353], ["O", 0.3964, 0.374, 0.4432], ["O", 0.0809, 0.0825, 0.3379], ["Al", 0.5398, 0.3633, 0.4199], ["O", 0.1823, 0.597, 0.6079], ["O", 0.1014, 0.5023, 0.3852], ["Al", 0.9362, 0.9946, 0.5754], ["O", 0.2878, 0.9808, 0.9044], ["O", 0.9998, 0.3606, 0.8297], ["Al", 0.2934, 0.8341, 0.3127], ["O", 0.6558, 0.1357, 0.5313], ["O", 0.1748, 0.0427, 0.8108], ["O", 0.7401, 0.2027, 0.6288], ["O", 0.756, 0.9709, 0.5949], ["Al", 0.2005, 0.1521, 0.7554], ["O", 0.1816, 0.3592, 0.5482], ["O", 0.4959, 0.7519, 0.6487], ["Al", 0.3346, 0.5185, 0.7779], ["O", 0.9164, 0.118, 0.5296], ["Al", 0.9128, 0.9738, 0.362], ["Al", 0.2595, 0.3044, 0.6017], ["O", 0.8773, 0.0589, 0.415], ["O", 0.8727, 0.3158, 0.4446], ["O", 0.9963, 0.9064, 0.2561], ["O", 0.122, 0.7578, 0.7999], ["Al", 0.0178, 0.5462, 0.3362], ["O", 0.8936, 0.8849, 0.6399], ["O", 0.183, 0.6442, 0.3023], ["O", 0.4009, 0.5008, 0.6063], ["Al", 0.5296, 0.0373, 0.7599], ["Al", 0.7091, 0.2178, 0.693], ["O", 0.624, 0.5446, 0.3979], ["Al", 0.7369, 0.748, 0.7525], ["O", 0.9102, 0.3553, 0.5667], ["O", 0.7622, 0.1748, 0.2438], ["Al", 0.0334, 0.8578, 0.8196], ["O", 0.1782, 0.895, 0.345], ["Al", 0.4992, 0.2584, 0.5354], ["Al", 0.4648, 0.5567, 0.27], ["O", 0.2583, 0.9288, 0.2588], ["Al", 0.3336, 0.0746, 0.8477], ["H", 0.3181, 0.9715, 0.2289], ["H", 0.7423, 0.3245, 0.2229], ["H", 0.0115, 0.8577, 0.2273], ["H", 0.2371, 0.457, 0.2257], ["H", 0.9337, 0.8247, 0.904], ["H", 0.0226, 0.6604, 0.8983], ["H", 0.051, 0.3232, 0.8472], ["H", 0.1876, 0.9192, 0.9096]]}, "structure_after_r2scan": {"lattice_angstrom": [[11.0, 0.0, 0.0], [-5.5, 9.526, 0.0], [0.0, 0.0, 25.466]], "sites_fractional": [["Mo", 0.1602, 0.6755, 0.0615], ["S", 0.8272, 0.3429, 0.9981], ["S", 0.8284, 0.3413, 0.1201], ["Mo", 0.3272, 0.0088, 0.0611], ["S", 0.9946, 0.6769, 0.0005], ["S", 0.9917, 0.6741, 0.1228], ["Mo", 0.1601, 0.1759, 0.0608], ["S", 0.8284, 0.8424, 0.9987], ["S", 0.8251, 0.845, 0.1207], ["Mo", 0.3273, 0.509, 0.0603], ["S", 0.9953, 0.1764, 0.9982], ["S", 0.9925, 0.1758, 0.1213], ["Mo", 0.4935, 0.8418, 0.0608], ["S", 0.1617, 0.5113, 0.999], ["S", 0.16, 0.5071, 0.122], ["Mo", 0.4933, 0.3415, 0.0594], ["S", 0.1595, 0.0087, 0.0008], ["S", 0.1606, 0.0098, 0.1228], ["Mo", 0.6601, 0.6757, 0.0597], ["S", 0.3259, 0.3417, 0.9987], ["S", 0.3282, 0.3425, 0.1215], ["Mo", 0.8273, 0.0102, 0.0592], ["S", 0.493, 0.6758, 0.9988], ["S", 0.4942, 0.6747, 0.1218], ["Mo", 0.6605, 0.1757, 0.0596], ["S", 0.3262, 0.8414, 0.0002], ["S", 0.3279, 0.8426, 0.1228], ["Mo", 0.8267, 0.5084, 0.0603], ["S", 0.4919, 0.1735, 0.9986], ["S", 0.4955, 0.177, 0.1216], ["Mo", 0.9931, 0.8423, 0.0616], ["S", 0.6607, 0.5088, 0.9982], ["S", 0.6581, 0.5081, 0.12], ["Mo", 0.9943, 0.3424, 0.0593], ["S", 0.6586, 0.008, 0.9984], ["S", 0.6612, 0.0098, 0.1212], ["Al", 0.7937, 0.6479, 0.3698], ["Al", 0.0999, 0.7093, 0.6087], ["O", 0.4907, 0.9086, 0.2938], ["O", 0.4931, 0.2817, 0.3595], ["O", 0.8829, 0.4037, 0.306], ["O", 0.6862, 0.6488, 0.6229], ["O", 0.7378, 0.1422, 0.3373], ["Al", 0.0968, 0.4549, 0.5589], ["O", 0.9128, 0.5841, 0.6122], ["O", 0.3242, 0.778, 0.3757], ["Al", 0.7227, 0.5319, 0.2442], ["O", 0.6342, 0.3789, 0.5812], ["O", 0.0123, 0.2568, 0.2948], ["O", 0.2372, 0.0589, 0.7014], ["O", 0.121, 0.5557, 0.4975], ["Si", 0.8664, 0.253, 0.2931], ["O", 0.9097, 0.8279, 0.3913], ["O", 0.2508, 0.6185, 0.8059], ["O", 0.5319, 0.4346, 0.2711], ["Al", 0.3001, 0.7975, 0.7922], ["Al", 0.6954, 0.8236, 0.6374], ["O", 0.1191, 0.1111, 0.6061], ["O", 0.547, 0.6645, 0.7626], ["Al", 0.2073, 0.7425, 0.4955], ["Al", 0.4429, 0.7873, 0.4218], ["O", 0.6035, 0.0844, 0.4385], ["O", 0.0516, 0.1134, 0.7105], ["O", 0.6068, 0.3206, 0.4748], ["O", 0.4204, 0.3056, 0.6446], ["O", 0.7768, 0.6434, 0.3029], ["O", 0.1423, 0.8365, 0.4576], ["O", 0.2745, 0.407, 0.3538], ["Al", 0.7969, 0.3946, 0.6106], ["O", 0.2868, 0.4375, 0.2528], ["Si", 0.4607, 0.2719, 0.2972], ["Al", 0.8708, 0.7084, 0.6455], ["O", 0.4012, 0.9837, 0.8073], ["O", 0.3721, 0.6077, 0.426], ["Al", 0.716, 0.0558, 0.3975], ["O", 0.0717, 0.8171, 0.6521], ["O", 0.5205, 0.1202, 0.7018], ["Al", 0.2568, 0.3036, 0.4919], ["O", 0.0076, 0.8226, 0.8868], ["O", 0.396, 0.2639, 0.7544], ["O", 0.9479, 0.6287, 0.3774], ["O", 0.5969, 0.7295, 0.2548], ["O", 0.6924, 0.8521, 0.7076], ["O", 0.6035, 0.8736, 0.3875], ["O", 0.8828, 0.8369, 0.7922], ["Al", 0.7913, 0.789, 0.26], ["Al", 0.8883, 0.3105, 0.7768], ["O", 0.517, 0.1776, 0.2719], ["Si", 0.5082, 0.7475, 0.7155], ["O", 0.3712, 0.3037, 0.544], ["O", 0.7484, 0.4123, 0.2137], ["O", 0.4046, 0.4462, 0.8221], ["Si", 0.4861, 0.3646, 0.8065], ["O", 0.177, 0.8128, 0.5523], ["Al", 0.4285, 0.5053, 0.3942], ["Al", 0.1593, 0.0029, 0.2946], ["O", 0.7799, 0.9013, 0.313], ["Al", 0.783, 0.5036, 0.7421], ["Al", 0.5461, 0.471, 0.6124], ["Al", 0.5864, 0.8185, 0.3153], ["O", 0.1724, 0.3607, 0.6533], ["Al", 0.4952, 0.0138, 0.4977], ["O", 0.3972, 0.8334, 0.4836], ["O", 0.3392, 0.5963, 0.7129], ["O", 0.7141, 0.1689, 0.7627], ["O", 0.148, 0.1073, 0.482], ["O", 0.808, 0.6587, 0.7127], ["Si", 0.0872, 0.2778, 0.7056], ["O", 0.7512, 0.3936, 0.686], ["Al", 0.6057, 0.0886, 0.2809], ["Al", 0.2706, 0.5876, 0.3563], ["O", 0.4587, 0.8533, 0.7461], ["O", 0.4556, 0.6354, 0.3323], ["Al", 0.0639, 0.8097, 0.3959], ["Al", 0.7964, 0.1458, 0.5722], ["O", 0.9134, 0.4835, 0.7761], ["Al", 0.0627, 0.5687, 0.8239], ["O", 0.9489, 0.2907, 0.7155], ["Al", 0.3218, 0.5743, 0.643], ["Al", 0.4101, 0.1922, 0.6933], ["Al", 0.1734, 0.2686, 0.3104], ["O", 0.0263, 0.5756, 0.8884], ["O", 0.2897, 0.1963, 0.2856], ["O", 0.1154, 0.3061, 0.453], ["O", 0.3869, 0.0757, 0.5197], ["O", 0.6446, 0.4568, 0.7848], ["O", 0.4656, 0.2477, 0.849], ["Al", 0.9972, 0.1289, 0.4692], ["Al", 0.1409, 0.95, 0.5127], ["O", 0.1952, 0.3323, 0.7567], ["Al", 0.0534, 0.4226, 0.4453], ["Al", 0.717, 0.2468, 0.474], ["O", 0.7841, 0.6831, 0.2078], ["Al", 0.0837, 0.9923, 0.6613], ["O", 0.9718, 0.8873, 0.5366], ["O", 0.395, 0.3736, 0.4433], ["O", 0.0808, 0.0831, 0.3368], ["Al", 0.5386, 0.3632, 0.42], ["O", 0.1837, 0.5971, 0.6083], ["O", 0.1008, 0.5024, 0.3852], ["Al", 0.9377, 0.9957, 0.5758], ["O", 0.2859, 0.9717, 0.9023], ["O", 0.004, 0.3626, 0.829], ["Al", 0.2919, 0.8328, 0.3122], ["O", 0.6565, 0.1347, 0.531], ["O", 0.1769, 0.0439, 0.811], ["O", 0.7409, 0.2029, 0.6288], ["O", 0.7587, 0.9724, 0.5957], ["Al", 0.2023, 0.153, 0.7555], ["O", 0.1831, 0.3604, 0.5483], ["O", 0.4981, 0.7513, 0.649], ["Al", 0.3344, 0.5182, 0.7783], ["O", 0.916, 0.1169, 0.5294], ["Al", 0.9133, 0.9752, 0.3613], ["Al", 0.2614, 0.3051, 0.6015], ["O", 0.8759, 0.0586, 0.4145], ["O", 0.8729, 0.3191, 0.4451], ["O", 0.9956, 0.9072, 0.2555], ["O", 0.1238, 0.7592, 0.7998], ["Al", 0.0167, 0.5455, 0.3362], ["O", 0.8957, 0.8859, 0.6408], ["O", 0.1817, 0.6428, 0.3022], ["O", 0.4034, 0.5011, 0.6066], ["Al", 0.5316, 0.0375, 0.7601], ["Al", 0.7091, 0.218, 0.6928], ["O", 0.6232, 0.5446, 0.3981], ["Al", 0.7407, 0.7516, 0.7523], ["O", 0.9119, 0.3553, 0.5671], ["O", 0.7616, 0.1736, 0.2439], ["Al", 0.0358, 0.8596, 0.8199], ["O", 0.1796, 0.8974, 0.3448], ["Al", 0.4988, 0.2582, 0.5358], ["Al", 0.4636, 0.5562, 0.2697], ["O", 0.2561, 0.9261, 0.2583], ["Al", 0.3345, 0.0741, 0.848], ["H", 0.3034, 0.9548, 0.225], ["H", 0.7434, 0.3251, 0.2227], ["H", 0.0087, 0.8589, 0.226], ["H", 0.2381, 0.4457, 0.2228], ["H", 0.9285, 0.8216, 0.9033], ["H", 0.0188, 0.6562, 0.8988], ["H", 0.0414, 0.3233, 0.8533], ["H", 0.1865, 0.9178, 0.9104]]}, "definitions": "The barrier for holes is the channel's valence edge less the insulator's, and that for electrons is the insulator's conduction edge less the channel's. By our own rule, the glass's valence edge passes over one filled level for every 20 anions, which in oxides usually puts it 0.2 to 0.7 eV under the highest, and with nitrogen can put it further. Its conduction edge passes over up to as many empty levels that are spread over fewer than ten atoms.", "run_times": ["r²SCAN and HSE06 on the channel in our DFT code, 2 runs (3 to 12 atoms): 8 to 30 s each on 16 vCPUs (AMD EPYC, Intel Xeon).", "melt, quench and vibrations of the glass with PET-MAD, 6 runs (125 atoms): 2,697 to 4,099 s each on 4 vCPUs (AMD EPYC).", "r²SCAN relaxation of the glass in our DFT code, 6 runs (125 atoms): 99 to 333 s each on 16 vCPUs (AMD EPYC, Intel Xeon).", "levels of the glass in our DFT code, once with HSE06 and twice with dielectric-dependent PBE0, 6 runs (125 atoms): 133 to 356 s each on 16 vCPUs (AMD EPYC, Intel Xeon).", "melt and quench of the film with PET-MAD, 16 runs (147 atoms): 881 to 2,013 s each on 4 vCPUs (Intel Xeon).", "relaxation of the sheet on the film with PET-MAD and D3, 16 runs (183 atoms): 422 to 798 s each on 4 vCPUs (AMD EPYC).", "r²SCAN+rVV10 relaxation of the stack in our DFT code, 16 runs (183 atoms): 65 to 716 s each on 16 vCPUs (AMD EPYC, Intel Xeon)."]}